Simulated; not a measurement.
{"material": "amorphous SiO₂/largely crystalline HfO₂ with an oxide layer of 50% Ba and 50% Y", "family": "dipole layers between amorphous silica and largely crystalline hafnia", "design": {"dopant": "Y", "codopant": "Ba", "share": 50}, "added_cations_1e14_per_cm2": {"Ba": 3.63, "Y": 3.63}, "method": "Learned potentials made this structure. NEP89 quenched the two films, and PET-MAD relaxed them, and then, with every mass set to 25 u, melted the middle of the stack at 5000 K, held it at 3200 K for 4.5 ps, cooled it to 1400 K in 9 ps and then to 100 K, and relaxed it. r²SCAN at 500 eV (PAW, Γ point, dipole correction) then relaxed it for up to 12 steps, towards 0.12 eV/Å. Atoms tagged 0 stayed where the potentials put them, and those tagged 2 moved as one body. The undoped stacks' and crystalline oxides' values were calculated beforehand in the DFT code, with the same PAW files. A threshold shift is the vacuum step of a blank, which is the same stack with a layer of HfO₂, less this stack's.", "check_against_measurements": "This method missed its check: for six elements, differences between mean shifts were 0.32 V off, where 0.25 was allowed and predicting no change gives 0.44. That supports a large change's direction, and not its size. The other quantities are unchecked. No measured shift was compared for Ba. Measured with Y alone, in other stacks: −0.14 V for 0.1 nm of its oxide, and −0.22 V for 0.7 nm (Zheng et al., IEEE Transactions on Electron Devices, 2022).", "limits": "There is no silicon channel, gate metal or fixed charge, and the layer was put at the interface by hand. The potentials have no explicit long-range electrostatics. PET-MAD's energies favour large dipoles more than r²SCAN's do, so it probably exaggerates differences between layers. The slab's free faces can set its gap. The melt's height is fixed by an assumed volume for each oxide, which the added thickness mostly repeats.", "note": "This is one small glass. Its step scatters from glass to glass by 0.6 to 1.2 V, depending on the layer, so only the mean of many is a prediction. A state's shares are as the DFT code divides it among the atoms, and another division would give other shares.", "zero_of_the_shifts": "The blank only adds HfO₂ to HfO₂, which should shift nothing, yet its vacuum step lies 0.26 ± 0.05 V from that of the stack with no layer, for an unknown cause. So the zero of these shifts is unsure by about that much, and those from the blank were mostly more negative than the measured ones.", "threshold_shift_of_all_cells_V": {"mean": -1.091, "standard_error": 0.063, "cells": 128, "mean_from_the_stack_with_no_layer": -0.827}, "r2SCAN": {"vacuum_step_hafnia_less_silica_eV": -1.135, "slab_gap_eV": 4.153, "highest_filled_state_shares": {"Si": 0.01, "O": 0.96, "Hf": 0.02, "Ba": 0.0, "Y": 0.01}, "lowest_empty_state_shares": {"Si": 0.0, "O": 0.41, "Hf": 0.59, "Ba": 0.0, "Y": 0.0}, "threshold_shift_V": -0.47, "largest_force_left_eV_per_angstrom": 0.088, "dopants": {"Ba": {"effective_coordination_number": 5.25, "oxygen_bond_angstrom": 2.72, "share_of_its_oxygens_on_Si": 0.68, "share_of_its_oxygens_on_Hf": 0.42}, "Y": {"effective_coordination_number": 5.63, "oxygen_bond_angstrom": 2.268, "share_of_its_oxygens_on_Si": 0.62, "share_of_its_oxygens_on_Hf": 0.48}}, "Si_O_Si_bridges": 41, "oxygens_on_one_Si": 14, "O_O_bonds": 0}, "structure_from_the_learned_potentials": {"cell_angstrom": [10.5, 10.5, 30.0], "elements": "Si Si O O Si O O Si O Si Si Si O O O O Si Si O O O O Si O O O O O Si O Si O O O O O Si O Si O Si O O O O O O O O O Si O Si Si Si Si O Si O O O O O Si Si O O O O O O Si O Hf O Hf O O O O O O O O O Hf O Hf Hf O O O O O O Hf Hf O Hf Hf O O O O O O Hf Hf O Hf Hf Hf O O Hf O Hf O O Hf O Hf O O Hf Hf O Hf O O O O O O Hf O O O O Hf O Hf O O Ba Y O Ba O Y Ba Y O O O O O Y O Ba O O", "tags": "011000010001101000101101010110100101011010111000000101110001111011010101222121111121211212211212111121122221112122212222222212112221112211221111111111111111111111", "positions_angstrom": [[4.136, 7.156, 6.562], [7.336, 9.73, 12.606], [7.677, 2.187, 10.975], [8.192, 3.64, 8.881], [0.783, 10.255, 6.214], [3.46, 0.611, 9.246], [5.888, 6.121, 8.781], [2.56, 7.282, 10.916], [10.328, 5.417, 8.159], [1.398, 2.364, 6.708], [1.23, 7.497, 6.133], [7.231, 4.503, 16.238], [10.369, 4.578, 13.757], [1.045, 3.868, 6.284], [5.104, 2.314, 10.489], [9.166, 0.664, 9.079], [3.33, 0.616, 7.639], [4.938, 7.411, 9.178], [8.735, 4.807, 15.82], [4.761, 0.127, 7.1], [5.95, 2.892, 12.964], [3.192, 0.279, 11.932], [5.347, 4.935, 7.759], [1.164, 0.651, 10.32], [4.253, 4.158, 8.668], [7.774, 8.853, 11.268], [7.31, 9.97, 7.315], [2.37, 2.974, 10.03], [9.095, 7.912, 11.205], [4.71, 5.647, 6.443], [8.753, 2.28, 9.796], [0.608, 2.029, 8.089], [0.932, 1.259, 5.579], [10.327, 8.718, 12.005], [3.703, 7.352, 8.121], [4.007, 4.5, 11.368], [5.804, 9.42, 7.384], [2.362, 8.83, 10.412], [2.641, 0.335, 13.502], [8.168, 1.87, 6.934], [1.029, 2.113, 9.665], [9.794, 10.191, 6.811], [10.33, 8.629, 14.575], [6.649, 8.739, 13.685], [2.207, 6.851, 12.42], [0.265, 6.257, 5.69], [1.03, 7.616, 7.763], [5.348, 8.243, 6.316], [2.071, 10.156, 7.233], [5.714, 8.797, 8.887], [7.937, 3.423, 7.307], [10.213, 2.762, 10.382], [8.584, 0.428, 7.558], [2.6, 10.412, 10.484], [3.993, 3.494, 10.143], [10.319, 4.648, 15.378], [6.418, 3.913, 7.13], [10.377, 4.962, 6.597], [2.784, 7.264, 5.706], [4.232, 7.162, 10.627], [1.448, 6.442, 10.016], [3.28, 9.673, 14.396], [0.972, 0.246, 13.394], [0.256, 6.779, 8.928], [6.193, 1.951, 11.689], [6.085, 4.852, 15.088], [2.973, 2.084, 7.009], [9.557, 7.581, 9.667], [0.846, 8.879, 5.363], [8.904, 6.581, 12.083], [8.918, 4.305, 6.352], [10.214, 9.708, 13.38], [3.574, 0.323, 24.573], [10.194, 7.321, 23.109], [6.06, 2.072, 22.809], [0.572, 5.613, 20.288], [6.058, 5.571, 22.816], [4.709, 7.42, 20.918], [0.677, 5.522, 18.419], [5.678, 1.052, 18.604], [4.88, 3.975, 21.029], [8.873, 1.688, 18.428], [0.809, 9.07, 22.817], [0.422, 6.159, 15.606], [0.807, 5.572, 22.822], [3.13, 8.847, 20.602], [1.746, 10.339, 17.247], [2.281, 2.072, 24.201], [3.212, 0.728, 18.294], [8.823, 3.82, 24.578], [8.784, 2.077, 22.614], [7.144, 2.976, 20.237], [4.04, 9.282, 18.836], [3.536, 2.078, 22.617], [6.612, 9.504, 17.391], [10.194, 3.821, 23.106], [8.785, 2.015, 20.393], [6.775, 5.624, 17.34], [1.709, 2.176, 20.629], [7.231, 1.0, 17.02], [6.059, 9.07, 22.814], [7.632, 0.16, 20.332], [10.266, 3.547, 20.87], [3.535, 9.069, 22.62], [3.572, 3.821, 24.576], [8.781, 5.57, 22.621], [2.28, 5.57, 24.206], [6.121, 9.565, 19.393], [3.51, 2.284, 19.646], [9.097, 9.102, 20.429], [2.28, 9.07, 24.204], [10.382, 0.537, 17.648], [8.823, 0.324, 24.568], [8.821, 7.321, 24.579], [7.529, 9.07, 24.202], [10.075, 7.328, 20.949], [10.197, 0.322, 23.101], [6.382, 3.82, 24.627], [3.531, 5.57, 22.619], [7.531, 2.072, 24.198], [3.571, 7.32, 24.574], [4.947, 0.322, 23.103], [6.384, 0.323, 24.627], [1.131, 3.82, 24.633], [3.813, 5.575, 20.429], [7.529, 5.57, 24.204], [8.74, 10.39, 13.194], [4.813, 5.744, 16.674], [1.134, 0.322, 24.627], [1.131, 7.323, 24.637], [6.381, 7.322, 24.63], [2.187, 7.052, 20.332], [9.989, 9.334, 18.613], [4.992, 0.14, 20.998], [4.943, 3.821, 23.102], [8.783, 9.067, 22.619], [7.547, 8.179, 19.605], [2.161, 4.297, 20.535], [0.809, 2.073, 22.814], [4.944, 7.319, 23.103], [10.152, 0.473, 20.996], [5.421, 2.078, 20.378], [0.548, 3.447, 16.136], [5.944, 0.827, 15.492], [1.879, 7.827, 16.84], [2.162, 3.813, 17.499], [6.872, 2.993, 16.642], [6.214, 5.513, 12.437], [3.512, 4.53, 15.82], [4.818, 2.668, 15.08], [8.54, 7.738, 16.987], [5.235, 9.313, 15.204], [3.832, 5.436, 18.417], [4.389, 7.525, 16.152], [3.085, 1.814, 13.984], [1.163, 1.994, 18.714], [2.247, 0.142, 20.346], [0.239, 6.766, 13.406], [6.277, 0.374, 12.13], [1.912, 3.647, 12.684], [3.548, 2.062, 16.925], [8.968, 0.242, 16.313]]}, "structure_after_r2SCAN": {"cell_angstrom": [10.5, 10.5, 30.0], "elements": "Si Si O O Si O O Si O Si Si Si O O O O Si Si O O O O Si O O O O O Si O Si O O O O O Si O Si O Si O O O O O O O O O Si O Si Si Si Si O Si O O O O O Si Si O O O O O O Si O Hf O Hf O O O O O O O O O Hf O Hf Hf O O O O O O Hf Hf O Hf Hf O O O O O O Hf Hf O Hf Hf Hf O O Hf O Hf O O Hf O Hf O O Hf Hf O Hf O O O O O O Hf O O O O Hf O Hf O O Ba Y O Ba O Y Ba Y O O O O O Y O Ba O O", "tags": "011000010001101000101101010110100101011010111000000101110001111011010101222121111121211212211212111121122221112122212222222212112221112211221111111111111111111111", "positions_angstrom": [[4.136, 7.156, 6.562], [7.328, 9.886, 12.446], [7.653, 2.162, 10.914], [8.192, 3.64, 8.881], [0.783, 10.255, 6.214], [3.46, 0.611, 9.246], [5.888, 6.121, 8.781], [2.55, 7.323, 10.885], [10.328, 5.417, 8.159], [1.398, 2.364, 6.708], [1.23, 7.497, 6.133], [7.183, 4.78, 16.053], [10.11, 4.789, 13.522], [1.045, 3.868, 6.284], [5.056, 2.374, 10.462], [9.166, 0.664, 9.079], [3.33, 0.616, 7.639], [4.938, 7.411, 9.178], [8.72, 5.081, 15.763], [4.761, 0.127, 7.1], [6.012, 3.084, 12.831], [3.19, 0.174, 11.882], [5.347, 4.935, 7.759], [1.151, 0.652, 10.299], [4.253, 4.158, 8.668], [7.755, 9.107, 11.048], [7.31, 9.97, 7.315], [2.339, 2.995, 10.035], [9.041, 8.121, 11.027], [4.71, 5.647, 6.443], [8.753, 2.272, 9.776], [0.608, 2.029, 8.089], [0.932, 1.259, 5.579], [10.285, 8.904, 11.834], [3.703, 7.352, 8.121], [3.929, 4.583, 11.337], [5.804, 9.42, 7.384], [2.327, 8.82, 10.275], [2.612, 0.476, 13.396], [8.168, 1.87, 6.934], [1.015, 2.123, 9.671], [9.794, 10.191, 6.811], [10.293, 8.82, 14.396], [6.723, 8.836, 13.514], [2.184, 6.995, 12.406], [0.265, 6.257, 5.69], [1.03, 7.616, 7.763], [5.348, 8.243, 6.316], [2.071, 10.156, 7.233], [5.714, 8.797, 8.887], [7.937, 3.423, 7.307], [10.196, 2.765, 10.378], [8.584, 0.428, 7.558], [2.574, 10.393, 10.435], [3.939, 3.54, 10.147], [10.223, 4.852, 15.141], [6.418, 3.913, 7.13], [10.377, 4.962, 6.597], [2.784, 7.264, 5.706], [4.224, 7.199, 10.623], [1.413, 6.433, 10.046], [3.2, 9.87, 14.393], [0.943, 0.438, 13.264], [0.256, 6.779, 8.928], [6.171, 2.051, 11.626], [6.12, 5.152, 14.833], [2.973, 2.084, 7.009], [9.551, 7.668, 9.544], [0.846, 8.879, 5.363], [8.778, 6.812, 11.914], [8.918, 4.305, 6.352], [10.181, 9.909, 13.205], [3.556, 0.678, 24.171], [10.176, 7.675, 22.708], [6.042, 2.426, 22.408], [0.532, 5.948, 19.919], [6.04, 5.925, 22.415], [4.699, 7.786, 20.503], [0.587, 5.801, 18.061], [5.634, 1.346, 18.234], [4.868, 4.332, 20.629], [8.858, 2.055, 18.029], [0.791, 9.424, 22.415], [0.431, 6.32, 15.326], [0.788, 5.926, 22.421], [3.095, 9.166, 20.205], [1.732, 10.72, 16.871], [2.263, 2.426, 23.8], [3.206, 1.056, 17.95], [8.805, 4.174, 24.176], [8.765, 2.431, 22.212], [7.126, 3.324, 19.831], [4.006, 9.605, 18.442], [3.518, 2.433, 22.216], [6.622, 9.786, 17.05], [10.176, 4.176, 22.705], [8.773, 2.38, 19.988], [6.675, 5.888, 17.133], [1.686, 2.511, 20.26], [7.225, 1.281, 16.686], [6.041, 9.425, 22.412], [7.622, 0.506, 19.919], [10.236, 3.904, 20.486], [3.517, 9.424, 22.219], [3.554, 4.175, 24.174], [8.763, 5.924, 22.219], [2.262, 5.924, 23.804], [6.092, 9.87, 19.054], [3.49, 2.618, 19.291], [9.093, 9.461, 20.033], [2.262, 9.424, 23.803], [10.375, 0.92, 17.243], [8.805, 0.678, 24.166], [8.803, 7.675, 24.178], [7.511, 9.424, 23.8], [10.063, 7.693, 20.553], [10.179, 0.676, 22.699], [6.363, 4.174, 24.226], [3.513, 5.924, 22.218], [7.513, 2.426, 23.796], [3.553, 7.674, 24.173], [4.929, 0.676, 22.701], [6.366, 0.677, 24.226], [1.113, 4.174, 24.232], [3.782, 5.912, 20.041], [7.511, 5.924, 23.803], [8.717, 10.59, 12.998], [4.761, 6.016, 16.326], [1.116, 0.676, 24.226], [1.113, 7.677, 24.235], [6.363, 7.676, 24.228], [2.16, 7.375, 19.955], [9.963, 9.72, 18.222], [4.976, 0.484, 20.609], [4.925, 4.175, 22.7], [8.765, 9.422, 22.218], [7.546, 8.505, 19.262], [2.138, 4.639, 20.15], [0.791, 2.427, 22.412], [4.926, 7.673, 22.702], [10.152, 0.85, 20.603], [5.404, 2.428, 19.985], [0.516, 3.618, 15.78], [5.941, 1.095, 15.17], [1.892, 8.264, 16.282], [2.122, 4.153, 17.16], [6.777, 3.268, 16.375], [6.273, 5.667, 12.255], [3.463, 4.834, 15.408], [4.811, 2.938, 14.822], [8.547, 7.964, 16.732], [5.292, 9.566, 14.962], [3.76, 5.713, 18.039], [4.415, 7.815, 15.876], [3.107, 1.967, 13.733], [1.139, 2.348, 18.358], [2.237, 0.471, 19.956], [0.128, 6.937, 13.203], [6.176, 0.487, 12.113], [1.833, 3.868, 12.705], [3.532, 2.428, 16.611], [8.958, 0.589, 15.922]]}, "run_times": ["melt and quench of 2 cells with the learned potential PET-MAD, 64 runs (162 atoms): 2,029 to 4,530 s each on 4 vCPUs (AMD EPYC, Intel Xeon).", "r²SCAN relaxation, 128 runs (162 atoms): 105 to 1,453 s each on 16 vCPUs (AMD EPYC, Intel Xeon).", "HSE06 single point, 4 runs (162 atoms): 361 to 460 s each on 16 vCPUs (AMD EPYC)."]}